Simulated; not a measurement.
{"subject": "Si with Ge on 0.781% of the Si sites (3.9×10²⁰ cm⁻³)", "series": ["Dopants on 0.781% of the Si sites of Si (3.9×10²⁰ cm⁻³)", "Ge in Si"], "host": {"name": "Si", "space_group": "Fd-3m", "conventional_vectors_ang": {"a": [5.444, 0.0, 0.0], "b": [0.0, 5.444, 0.0], "c": [0.0, 0.0, 5.444]}, "about": "Its lattice was relaxed beforehand in our DFT code, with r²SCAN.", "conduction_edge_at": "0.83 of the way from Γ to X", "valence_edge_at": "Γ"}, "cell": {"about": "One neutral dopant in a periodic cell with the undoped lattice, so the dopants form an ordered array, all of them substitutional, with no pairs, clusters or compensating defects. It doesn't show whether so much can be dissolved, or how much of it would be active in a real sample. In particular, one neutral dopant can't form a negative DX centre by taking another's electron.", "formula": "Si127Ge", "nearest_dopants_apart_ang": 15.4, "vectors_ang": [[0.0, 10.889, 10.889], [10.889, 0.0, 10.889], [10.889, 10.889, 0.0]]}, "structure": {"method": "r²SCAN in VASP 6.6.1 (our patched build), on a k-mesh of 3×3×3, through Γ, with our own optimiser. PBEsol first relaxed 6 starts with no symmetry in a cell of 64 atoms: the dopant on its site, with its neighbours moved out or in, with a bond broken in either of two ways, and shaken. r²SCAN then relaxed the lowest few there, each with the symmetry that it nearly had, and the best once more with no symmetry and a bond stretched. The lowest, and up to three others that might be lower at this concentration, were then relaxed in this cell. A form with less symmetry is taken only if it's lower by about 0.03 eV. In r²SCAN, a dopant whose valence differs from the replaced atom's began with a moment, and unless one is given lost it, or was lower without it. A hybrid's own relaxation, which wasn't run, might trap a carrier that this leaves free.", "site": "Si site, beside 4 Si", "point_group": "-43m", "keeps_the_site's_symmetry": true, "dopant's_move_ang": 0.0, "bonds_ang": ["Si 2.392", "Si 2.392", "Si 2.392", "Si 2.392"], "the_replaced_atom's_bonds_ang": ["Si 2.357", "Si 2.357", "Si 2.357", "Si 2.357"], "atoms_near_the_dopant_ang": ["Ge 0.000 0.000 0.000", "Si -1.381 1.381 1.381", "Si 1.381 -1.381 1.381", "Si -1.381 -1.381 -1.381", "Si 1.381 1.381 -1.381", "Si 2.727 2.727 0.000", "Si -2.727 -2.727 0.000", "Si 2.727 0.000 2.727", "Si 0.000 -2.727 2.727", "Si -2.727 0.000 -2.727", "Si 0.000 2.727 -2.727", "Si 0.000 2.727 2.727", "Si -2.727 0.000 2.727", "Si -2.727 2.727 0.000", "Si 0.000 -2.727 -2.727", "Si 2.727 0.000 -2.727", "Si 2.727 -2.727 0.000"]}, "lattice_strain": {"method": "r²SCAN in VASP 6.6.1 (our patched build): the doped cell's stress, less the undoped cell's and corrected for the plane waves' cutoff and the forces left on its atoms, over the host's stiffness. This is the strain that would free the cell, to first order, averaged over the dopant's orientations. It includes the free carriers' own effect. The bands below are at the undoped lattice, and the gap's further change is the undoped host's under this strain, in r²SCAN.", "known_error": "Against measured lattices, for 17 dopants in Si, Ge, diamond, GaAs, GaSb and two oxides, the median error in the strain over the dopants' density was 0.25 Å³, or 9%, with every sign right, which passed our check. In those oxides, Nb's in SrTiO₃ was 1% too large, and Sn's in In₂O₃ 37% too small. It has no layered host.", "mean_linear_strain_percent": 0.03, "linear_strain_over_the_dopants'_density_ang3": 0.77, "gap's_further_change_eV": 0.002}, "bands": {"method": "Each method is a self-consistent run in VASP 6.6.1 (our patched build) on the structure above, with a Gaussian smearing of 0.08 eV and no spin–orbit coupling. Our own script unfolds its orbitals by projecting them on the host's Bloch states. A doped cell's band edge is where most of the weight of the host's edge state has gone, so the dopant's own states may lie in the gap beyond it. Where the dopant splits degenerate states, an edge or valley is the mean of those that fold onto one k-point of the cell. Changes are from the same cell with no dopant, and an edge's own shift is against the mean potential at the cores of the host's atoms beyond the dopant's neighbours. A share on an atom is that of the weight within all the atoms' spheres. Carriers count as free where over half of their orbital (or 35%, if that gives a whole number of them) lies on the host's few states nearest the edge, or nearly all on its nearest dozen, and the edge itself holds some. Two filled orbitals that share one such state evenly count as one. The plane waves reach 430 eV, with the PAW files Ge_d_GW and Si_GW. The array folds host states near the conduction edge onto each other, and the dopant's self-consistent potential mixes them. The scattering potential is the root-mean-square matrix element between those that first become nearly level, about 0.04 eV from the edge and 0.58 Å⁻¹ apart, times the cell's volume. Where a second band is nearly level at the same wavevector, the mean includes the element with it too, which may be zero by symmetry. In the Born approximation the rate of scattering between them goes as its square. It isn't a mobility, and says nothing of scattering between other states. It's left out where the dopant mixes them strongly with further levels.", "known_error": "For 11 isovalent dopants in tetrahedral hosts and In₂O₃, HSE06's change of gap, with the lattice free, always had the measured sign, and a median error of 0.02 eV, or 18% (15 to 34% in the meta-GGAs). It missed our check on the differences between one host's dopants. In our tests on F in ZnO and Al in Si, a cutoff of 620 eV with finer grids moved the meta-GGAs' change of gap, Fermi level and mass by at most 1%. For Al in 54 atoms of Si, a finer k-mesh moved HSE06's by 3%, 1% and under 1%. The array's shape matters. For 147 dopants in two shapes of cell, scaled to one concentration, r²SCAN's change of gap differed by a median of 0.012 eV (28% of it), and for one in ten by over 0.04 eV, or more than its own size.", "r²SCAN, a meta-GGA": {"k_mesh": "5×5×5, through Γ", "spin": "It was run without spin.", "outcome": "It gives no free carriers.", "undoped_gap_eV": 0.779, "gap_change_eV": -0.003, "conduction_edge": {"shift_eV": 0.002, "weight_kept_percent": 100, "on_the_dopant_percent": 0.9}, "valence_edge": {"shift_eV": 0.005, "weight_kept_percent": 100, "on_the_dopant_percent": 1.3}, "gap_between_the_cell's_filled_and_empty_bands_at_the_k_points_run_eV": 0.776, "conduction_band_at_the_level_that_one_electron_for_each_dopant_would_reach": {"slope_over_the_undoped_band's": 1.0, "at_each_pair_of_k_points": [1.0, 1.0, 1.0, 1.0], "with_only_the_seven_nearest_put_down_to_the_array": 1.0, "with_the_array's_own_slowing": 1.0, "weight_kept_percent": 100, "on_the_dopant_percent": 0.9, "mostly_in_its_shell": "s", "on_the_replaced_atom_when_undoped_percent": 0.8}, "scattering_potential_for_electrons_eV_ang3": 12.0}, "TASK, a meta-GGA made for band gaps": {"k_mesh": "5×5×5, through Γ", "spin": "It was run without spin.", "outcome": "It gives no free carriers.", "undoped_gap_eV": 1.024, "gap_change_eV": -0.003, "conduction_edge": {"shift_eV": 0.002, "weight_kept_percent": 100, "on_the_dopant_percent": 0.9}, "valence_edge": {"shift_eV": 0.005, "weight_kept_percent": 100, "on_the_dopant_percent": 1.3}, "gap_between_the_cell's_filled_and_empty_bands_at_the_k_points_run_eV": 1.021, "conduction_band_at_the_level_that_one_electron_for_each_dopant_would_reach": {"slope_over_the_undoped_band's": 1.0, "at_each_pair_of_k_points": [1.0, 1.0, 1.0, 1.0], "with_only_the_seven_nearest_put_down_to_the_array": 1.0, "with_the_array's_own_slowing": 1.0, "weight_kept_percent": 99, "on_the_dopant_percent": 1.0, "mostly_in_its_shell": "s", "on_the_replaced_atom_when_undoped_percent": 0.8}, "scattering_potential_for_electrons_eV_ang3": 16.0}, "LAK, a meta-GGA made for gaps and bonding": {"k_mesh": "5×5×5, through Γ", "spin": "It was run without spin.", "outcome": "It gives no free carriers.", "undoped_gap_eV": 1.136, "gap_change_eV": -0.003, "conduction_edge": {"shift_eV": 0.002, "weight_kept_percent": 100, "on_the_dopant_percent": 0.9}, "valence_edge": {"shift_eV": 0.005, "weight_kept_percent": 100, "on_the_dopant_percent": 1.3}, "gap_between_the_cell's_filled_and_empty_bands_at_the_k_points_run_eV": 1.132, "conduction_band_at_the_level_that_one_electron_for_each_dopant_would_reach": {"slope_over_the_undoped_band's": 1.0, "at_each_pair_of_k_points": [1.0, 1.0, 1.0, 1.0], "with_only_the_seven_nearest_put_down_to_the_array": 1.0, "with_the_array's_own_slowing": 1.0, "weight_kept_percent": 100, "on_the_dopant_percent": 0.9, "mostly_in_its_shell": "s", "on_the_replaced_atom_when_undoped_percent": 0.8}, "scattering_potential_for_electrons_eV_ang3": 12.0}, "no_result": {"HSE06": "It wasn't run in this cell."}, "agreement": "The methods agree on the number of free carriers. At the undoped lattice the gap changes by no more than 0.01 eV in r²SCAN, TASK and LAK."}, "run_times": ["PBEsol relaxation of a doped cell in VASP, 6 runs (64 atoms): 156 to 298 s each on 8 vCPUs (AMD EPYC).", "r²SCAN relaxation of a doped cell in VASP (64 atoms): 438 s on 16 vCPUs (Intel Xeon).", "r²SCAN relaxation of a doped cell in VASP, 2 runs (64 to 128 atoms): 1,062 to 1,109 s each on 32 vCPUs (AMD EPYC, Intel Xeon).", "r²SCAN stress of the doped cell in VASP (128 atoms): 1,786 s on 32 vCPUs (Intel Xeon).", "r²SCAN stress of the undoped cell in VASP (128 atoms): 3,089 s on 32 vCPUs (AMD EPYC).", "r²SCAN bands of the doped cell in VASP (128 atoms): 3,394 s on 32 vCPUs (AMD EPYC).", "r²SCAN bands of the undoped cell in VASP (128 atoms): 2,890 s on 32 vCPUs (AMD EPYC).", "TASK bands of the doped cell in VASP (128 atoms): 2,804 s on 32 vCPUs (AMD EPYC).", "TASK bands of the undoped cell in VASP (128 atoms): 1,487 s on 32 vCPUs (AMD EPYC).", "LAK bands of the doped cell in VASP (128 atoms): 3,297 s on 32 vCPUs (Intel Xeon).", "LAK bands of the undoped cell in VASP (128 atoms): 1,733 s on 32 vCPUs (AMD EPYC)."]}